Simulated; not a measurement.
{"material": "amorphous SiO₂/largely crystalline HfO₂ with an oxide layer of 75% Sr and 25% Ta", "family": "dipole layers between amorphous silica and largely crystalline hafnia", "design": {"dopant": "Sr", "codopant": "Ta", "share": 25}, "added_cations_1e14_per_cm2": {"Sr": 5.44, "Ta": 1.81}, "method": "Learned potentials made this structure. NEP89 quenched the two films, and PET-MAD relaxed them, and then, with every mass set to 25 u, melted the middle of the stack at 5000 K, held it at 3200 K for 4.5 ps, cooled it to 1400 K in 9 ps and then to 100 K, and relaxed it. r²SCAN at 500 eV (PAW, Γ point, dipole correction) then relaxed it for up to 12 steps, towards 0.12 eV/Å. Atoms tagged 0 stayed where the potentials put them, and those tagged 2 moved as one body. The undoped stacks' and crystalline oxides' values were calculated beforehand in the DFT code, with the same PAW files. A threshold shift is the vacuum step of a blank, which is the same stack with a layer of HfO₂, less this stack's.", "check_against_measurements": "This method missed its check: for six elements, differences between mean shifts were 0.32 V off, where 0.25 was allowed and predicting no change gives 0.44. That supports a large change's direction, and not its size. The other quantities are unchecked. Measured with Sr alone, in other stacks: the most negative of five caps of unknown dose (Kirsch et al., Applied Physics Letters, 2008), whose shifts were 0.25 to 0.6 V in size (Sivasubramani et al., VLSI Symposium 2007).", "limits": "There is no silicon channel, gate metal or fixed charge, and the layer was put at the interface by hand. The potentials have no explicit long-range electrostatics. PET-MAD's energies favour large dipoles more than r²SCAN's do, so it probably exaggerates differences between layers. The slab's free faces can set its gap. The melt's height is fixed by an assumed volume for each oxide, which the added thickness mostly repeats.", "note": "This is one small glass. Its step scatters from glass to glass by 0.6 to 1.2 V, depending on the layer, so only the mean of many is a prediction. A state's shares are as the DFT code divides it among the atoms, and another division would give other shares.", "zero_of_the_shifts": "The blank only adds HfO₂ to HfO₂, which should shift nothing, yet its vacuum step lies 0.26 ± 0.05 V from that of the stack with no layer, for an unknown cause. So the zero of these shifts is unsure by about that much, and those from the blank were mostly more negative than the measured ones.", "threshold_shift_of_all_cells_V": {"mean": -0.908, "standard_error": 0.078, "cells": 128, "mean_from_the_stack_with_no_layer": -0.643}, "r2SCAN": {"vacuum_step_hafnia_less_silica_eV": -0.785, "slab_gap_eV": 3.777, "highest_filled_state_shares": {"O": 0.94, "Si": 0.0, "Hf": 0.06, "Sr": 0.0, "Ta": 0.0}, "lowest_empty_state_shares": {"O": 0.37, "Si": 0.02, "Hf": 0.05, "Sr": 0.01, "Ta": 0.55}, "threshold_shift_V": 0.238, "largest_force_left_eV_per_angstrom": 0.209, "dopants": {"Sr": {"effective_coordination_number": 5.33, "oxygen_bond_angstrom": 2.572, "share_of_its_oxygens_on_Si": 0.46, "share_of_its_oxygens_on_Hf": 0.5}, "Ta": {"effective_coordination_number": 4.9, "oxygen_bond_angstrom": 1.924, "share_of_its_oxygens_on_Si": 0.5, "share_of_its_oxygens_on_Hf": 0.3}}, "Si_O_Si_bridges": 43, "oxygens_on_one_Si": 11, "O_O_bonds": 0}, "structure_from_the_learned_potentials": {"cell_angstrom": [10.5, 10.5, 29.0], "elements": "O O Si Si O O O O O Si O O O Si Si Si O O Si O Si O O Si O Si O Si O O O O O O O Si Si O Si O Si Si Si O O O Si Si O Si O O O O Si O O Si O O O O O O Si O O O O O Si O Hf O O O O Hf Hf Hf O O O O O Hf O Hf O Hf O O O O Hf Hf O O Hf O O O Hf Hf Hf O O O O Hf O O Hf O O Hf Hf O O O O O O O O Hf O Hf O O O O Hf O O O Hf Hf O Hf O O Hf O O O O O O Sr O O Sr Sr Sr O Sr O O Ta Sr Ta O", "tags": "0101110001010011111010110011101101100000001000010100000110111011010100112212122211112121211122221212111212221122211211221221111211121221222112121111111111111111111", "positions_angstrom": [[4.548, 9.423, 6.172], [9.804, 3.536, 9.215], [1.286, 8.733, 8.781], [0.396, 2.414, 9.672], [7.629, 4.708, 11.202], [3.709, 1.583, 10.868], [8.358, 1.677, 8.342], [8.595, 7.397, 7.635], [8.01, 4.345, 7.447], [4.177, 6.537, 10.195], [7.079, 8.586, 5.682], [10.202, 1.192, 10.496], [4.397, 6.359, 8.559], [4.321, 5.8, 7.062], [4.767, 8.499, 12.271], [3.47, 0.935, 12.435], [9.256, 9.191, 9.791], [10.268, 3.118, 12.768], [8.6, 5.976, 11.471], [0.946, 1.65, 8.324], [9.36, 7.678, 9.05], [2.76, 8.645, 8.093], [5.95, 1.122, 9.596], [6.063, 4.199, 11.111], [8.089, 6.135, 5.456], [7.242, 4.876, 6.103], [8.239, 9.517, 14.114], [4.596, 2.092, 9.623], [3.837, 7.651, 13.296], [6.336, 0.711, 5.2], [4.755, 7.986, 10.717], [2.701, 6.325, 10.712], [6.229, 2.314, 7.239], [8.365, 6.945, 12.773], [1.658, 4.716, 13.042], [0.662, 1.818, 6.713], [0.393, 9.435, 6.106], [3.767, 2.085, 8.174], [6.037, 2.273, 5.642], [2.039, 2.406, 6.137], [8.977, 3.139, 7.911], [6.831, 1.205, 8.24], [10.321, 10.096, 10.631], [0.237, 0.528, 5.807], [6.647, 10.227, 7.619], [4.456, 2.57, 5.501], [3.451, 2.866, 6.756], [0.712, 10.241, 13.46], [1.895, 8.942, 5.664], [0.603, 4.202, 11.888], [9.952, 2.892, 6.628], [6.951, 3.549, 5.13], [3.434, 4.455, 7.039], [9.718, 8.455, 5.513], [8.378, 7.651, 6.048], [5.389, 3.526, 9.763], [1.275, 3.388, 10.626], [3.227, 8.516, 6.519], [10.22, 9.804, 12.216], [10.174, 5.502, 11.57], [2.518, 2.311, 12.875], [3.613, 6.975, 6.192], [7.336, 7.32, 15.243], [5.177, 5.575, 11.153], [6.135, 9.835, 6.122], [8.539, 6.795, 10.092], [0.512, 7.299, 8.958], [0.604, 8.969, 14.438], [0.296, 9.447, 7.719], [5.799, 5.492, 6.496], [7.624, 8.069, 13.792], [1.302, 9.544, 10.173], [1.427, 0.028, 22.34], [5.262, 8.783, 21.861], [10.107, 6.733, 16.424], [0.058, 0.032, 23.813], [2.502, 9.667, 16.38], [9.264, 1.778, 23.44], [1.426, 7.029, 22.339], [9.264, 8.777, 23.443], [2.59, 2.337, 15.439], [7.304, 3.778, 20.32], [1.196, 8.556, 18.427], [9.261, 0.418, 19.511], [5.307, 7.032, 23.819], [9.038, 5.135, 19.612], [8.118, 0.028, 23.868], [2.263, 4.984, 19.684], [2.539, 1.778, 22.056], [0.47, 1.706, 19.391], [1.218, 3.416, 20.304], [6.878, 1.648, 15.153], [0.059, 7.031, 23.813], [8.118, 3.529, 23.867], [4.011, 8.777, 23.444], [6.675, 7.029, 22.345], [0.348, 5.196, 18.657], [0.011, 5.284, 21.856], [10.022, 9.026, 19.488], [7.787, 1.779, 22.057], [2.179, 10.378, 12.79], [9.44, 9.022, 17.37], [1.123, 5.382, 16.773], [1.426, 3.529, 22.339], [2.705, 8.758, 19.739], [8.118, 7.028, 23.87], [5.307, 0.03, 23.818], [7.787, 5.28, 22.056], [4.941, 3.929, 15.423], [4.346, 1.805, 19.802], [7.789, 8.778, 22.057], [5.307, 3.53, 23.819], [4.011, 5.278, 23.445], [6.485, 7.101, 20.262], [0.457, 1.192, 17.432], [4.012, 1.777, 23.446], [5.835, 8.8, 19.549], [9.333, 2.976, 19.123], [0.012, 8.783, 21.856], [5.261, 5.283, 21.862], [7.901, 5.558, 18.053], [0.058, 3.53, 23.811], [2.866, 3.529, 23.867], [4.166, 7.882, 18.714], [4.121, 10.223, 19.851], [7.723, 1.855, 19.786], [3.886, 3.753, 20.033], [6.676, 0.028, 22.346], [6.77, 0.027, 20.271], [9.224, 7.235, 19.601], [6.681, 8.507, 17.756], [2.866, 0.028, 23.868], [0.85, 8.432, 16.368], [0.011, 1.783, 21.854], [2.54, 8.779, 22.053], [1.231, 10.326, 20.22], [9.263, 5.278, 23.441], [6.675, 3.529, 22.345], [5.26, 1.784, 21.861], [2.432, 1.06, 16.909], [2.146, 6.951, 15.986], [2.866, 7.028, 23.866], [8.209, 7.335, 17.088], [2.539, 5.279, 22.055], [4.498, 1.121, 16.856], [0.295, 1.065, 14.326], [2.833, 5.067, 17.83], [1.987, 6.941, 20.317], [6.014, 2.136, 18.807], [1.529, 7.313, 12.457], [6.27, 8.454, 12.941], [0.568, 3.981, 15.518], [6.76, 0.779, 12.761], [8.861, 0.54, 15.974], [5.608, 5.125, 19.052], [5.813, 3.264, 12.367], [4.379, 8.14, 16.109], [4.529, 10.103, 12.107], [4.514, 1.278, 13.751], [1.195, 2.835, 14.122], [4.104, 4.843, 13.315], [5.094, 2.118, 15.368], [2.566, 1.718, 18.806]]}, "structure_after_r2SCAN": {"cell_angstrom": [10.5, 10.5, 29.0], "elements": "O O Si Si O O O O O Si O O O Si Si Si O O Si O Si O O Si O Si O Si O O O O O O O Si Si O Si O Si Si Si O O O Si Si O Si O O O O Si O O Si O O O O O O Si O O O O O Si O Hf O O O O Hf Hf Hf O O O O O Hf O Hf O Hf O O O O Hf Hf O O Hf O O O Hf Hf Hf O O O O Hf O O Hf O O Hf Hf O O O O O O O O Hf O Hf O O O O Hf O O O Hf Hf O Hf O O Hf O O O O O O Sr O O Sr Sr Sr O Sr O O Ta Sr Ta O", "tags": "0101110001010011111010110011101101100000001000010100000110111011010100112212122211112121211122221212111212221122211211221221111211121221222112121111111111111111111", "positions_angstrom": [[4.548, 9.423, 6.172], [9.808, 3.541, 9.209], [1.286, 8.733, 8.781], [0.359, 2.371, 9.649], [7.651, 4.554, 11.109], [3.693, 1.302, 10.81], [8.358, 1.677, 8.342], [8.595, 7.397, 7.635], [8.01, 4.345, 7.447], [4.066, 6.324, 10.181], [7.079, 8.586, 5.682], [10.073, 1.164, 10.384], [4.397, 6.359, 8.559], [4.321, 5.8, 7.062], [4.675, 8.257, 12.23], [3.305, 0.602, 12.332], [9.196, 9.128, 9.756], [10.165, 2.981, 12.586], [8.656, 5.795, 11.408], [0.946, 1.65, 8.324], [9.357, 7.624, 9.049], [2.76, 8.645, 8.093], [5.962, 1.125, 9.601], [6.04, 4.192, 11.15], [8.089, 6.135, 5.456], [7.242, 4.876, 6.103], [7.943, 9.278, 13.927], [4.542, 2.01, 9.641], [3.869, 7.412, 13.37], [6.336, 0.711, 5.2], [4.224, 7.869, 10.723], [2.672, 5.804, 10.697], [6.229, 2.314, 7.239], [8.411, 6.722, 12.715], [1.706, 4.336, 13.059], [0.662, 1.818, 6.713], [0.393, 9.435, 6.106], [3.767, 2.085, 8.174], [6.037, 2.273, 5.642], [2.039, 2.406, 6.137], [8.977, 3.139, 7.911], [6.831, 1.205, 8.24], [10.232, 10.085, 10.57], [0.237, 0.528, 5.807], [6.647, 10.227, 7.619], [4.456, 2.57, 5.501], [3.451, 2.866, 6.756], [0.626, 9.888, 13.376], [1.895, 8.942, 5.664], [0.654, 4.043, 11.822], [9.952, 2.892, 6.628], [6.951, 3.549, 5.13], [3.434, 4.455, 7.039], [9.718, 8.455, 5.513], [8.378, 7.651, 6.048], [5.251, 3.464, 9.892], [1.335, 3.259, 10.564], [3.227, 8.516, 6.519], [10.072, 9.874, 12.143], [10.254, 5.368, 11.54], [2.029, 1.651, 12.599], [3.613, 6.975, 6.192], [7.0, 7.001, 14.943], [5.262, 5.624, 11.116], [6.135, 9.835, 6.122], [8.61, 6.649, 10.052], [0.512, 7.299, 8.958], [0.288, 8.49, 14.086], [0.296, 9.447, 7.719], [5.799, 5.492, 6.496], [7.453, 7.792, 13.571], [1.242, 9.564, 10.159], [0.904, -0.548, 21.95], [4.739, 8.206, 21.471], [9.64, 6.213, 16.105], [-0.465, -0.544, 23.423], [1.914, 9.276, 16.082], [8.741, 1.201, 23.05], [0.903, 6.452, 21.949], [8.741, 8.2, 23.053], [2.473, 2.187, 15.21], [6.74, 3.197, 19.904], [0.714, 7.968, 18.066], [8.752, -0.109, 19.07], [4.784, 6.455, 23.429], [8.5, 4.551, 19.226], [7.596, -0.549, 23.478], [1.828, 4.432, 19.34], [2.016, 1.202, 21.666], [0.01, 1.178, 19.063], [0.777, 2.851, 19.921], [6.496, 1.228, 15.044], [-0.464, 6.454, 23.424], [7.595, 2.952, 23.477], [3.488, 8.2, 23.054], [6.152, 6.452, 21.955], [-0.122, 4.674, 18.356], [-0.512, 4.708, 21.466], [9.532, 8.505, 19.067], [7.264, 1.202, 21.667], [2.164, 9.817, 12.821], [9.012, 8.539, 16.996], [0.656, 4.892, 16.486], [0.903, 2.952, 21.949], [2.212, 8.211, 19.366], [7.595, 6.451, 23.48], [4.784, -0.546, 23.428], [7.264, 4.703, 21.666], [4.814, 3.545, 15.721], [3.888, 1.215, 19.415], [7.266, 8.201, 21.667], [4.784, 2.954, 23.429], [3.488, 4.701, 23.055], [5.978, 6.496, 19.862], [-0.024, 0.798, 17.114], [3.489, 1.2, 23.056], [5.341, 8.207, 19.209], [8.849, 2.454, 18.816], [-0.511, 8.206, 21.466], [4.738, 4.706, 21.472], [7.441, 4.957, 17.632], [-0.465, 2.953, 23.422], [2.343, 2.953, 23.477], [3.679, 7.437, 18.28], [3.614, 9.678, 19.55], [7.213, 1.297, 19.392], [3.442, 3.158, 19.602], [6.153, -0.549, 21.956], [6.247, -0.509, 19.882], [8.665, 6.735, 19.058], [6.238, 8.036, 17.431], [2.344, -0.549, 23.478], [0.408, 7.888, 16.008], [-0.512, 1.207, 21.464], [2.017, 8.202, 21.663], [0.72, 9.776, 19.831], [8.74, 4.702, 23.051], [6.152, 2.952, 21.955], [4.737, 1.207, 21.471], [1.887, 0.684, 16.472], [1.7, 6.447, 15.599], [2.343, 6.452, 23.476], [7.792, 6.826, 16.84], [2.016, 4.702, 21.665], [4.001, 0.389, 16.412], [0.294, 0.642, 14.393], [2.382, 4.563, 17.487], [1.55, 6.385, 19.944], [5.527, 1.554, 18.316], [1.599, 7.058, 12.406], [6.251, 8.032, 12.484], [0.107, 3.363, 15.404], [6.607, 0.748, 12.62], [8.475, 0.154, 15.863], [5.085, 4.359, 18.231], [5.797, 3.356, 12.475], [4.07, 8.199, 15.878], [4.52, 9.88, 12.231], [4.292, 1.345, 13.494], [0.983, 2.484, 13.944], [4.187, 4.78, 13.584], [4.737, 1.749, 15.301], [2.118, 1.14, 18.394]]}, "run_times": ["melt and quench of 2 cells with the learned potential PET-MAD, 64 runs (163 atoms): 2,571 to 5,003 s each on 4 vCPUs (AMD EPYC, Intel Xeon).", "r²SCAN relaxation, 128 runs (163 atoms): 130 to 856 s each on 16 vCPUs (AMD EPYC, Intel Xeon).", "HSE06 single point, 4 runs (163 atoms): 419 to 709 s each on 16 vCPUs (AMD EPYC, Intel Xeon)."]}